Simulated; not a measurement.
{"formula": "Ni2TiGa", "space_group": "P6_3/mmc", "property": "plasma frequency and Fermi velocity", "method": {"name": "r²SCAN", "program": "The DFT code and BoltzTraP2 26.3.1", "known_error": "In our tests on 28 metals, its plasma frequencies missed the measured ones by 13% in the median and were mostly too high, most of all in the magnets Fe and FeSn, at 1.7 and 2.6 times the measured."}, "notes": ["BoltzTraP2 interpolated the bands from 2688 irreducible k-points. The sums over the Fermi surface are at 300 K, without spin–orbit coupling. The plasma frequency is Drude's, unscreened. All electrons are taken to have one mean free path λ, which isn't calculated. Correlations that make electrons heavier are left out."], "structure": {"cell": {"a": 4.084, "c": 7.19}, "sites": [["Ni", "4f", "1/3", "2/3", 0.587], ["Ti", "2a", 0, 0, 0], ["Ga", "2c", "1/3", "2/3", 0.25]], "relaxed_in": "r²SCAN", "starting_structure": "a calculated one from the Open Quantum Materials Database"}, "values": {"plasma_frequency_eV": 3.41, "rms_fermi_velocity_1e5_m_per_s": 4.52, "resistivity_times_mean_free_path_1e-16_ohm_m2": 19.7, "lowest_plasma_frequency_eV": 2.21, "highest_plasma_frequency_eV": 5.02, "resistivity_times_mean_free_path_along_best_axis_1e-16_ohm_m2": 9.39, "resistivity_times_mean_free_path_along_worst_axis_1e-16_ohm_m2": 43.8}, "ground_state": {"method": "r²SCAN", "program": "dft", "energy_above_hull_meV_per_atom": 81, "magnetic_order": "none"}, "notes_on_the_results": {"notes": ["The plasma frequency is 2.21 eV in the ab plane and 5.02 along c, with a root mean square of 3.41. On their own k-mesh, these sums have 0.28 states per eV and atom at the Fermi level.", "The resistivity times λ is 43.8 × 10⁻¹⁶ Ω m² in the ab plane and 9.39 along c, with a harmonic mean of 19.7.", "The remaining notes are on the crystal's structure and ground state.", "The crystal lies 81 meV per atom above another structure of this formula, a measured one (COD 1522461) in space group Fm-3m."]}, "run_times": {"this_property": ["r²SCAN single point with band energies, 2 runs (8 atoms, 600 k-points): 17 s (bands at 76 k-points) and 20 s (bands at 150 k-points) on 4 vCPUs (Intel Xeon).", "r²SCAN single point with band energies, 8 runs (8 atoms, 600 k-points): from 6 s to 20 s (both of those: bands at 320 k-points) on 16 vCPUs, summing to 96 s.", "BoltzTraP2, band interpolation and Boltzmann transport, 5 runs (8 atoms, 5 bands): from 4 s (76 irreducible k-points) to 68 s (2,688 irreducible k-points) on 4 vCPUs (AMD EPYC), summing to 96 s.", "Together these used 34 vCPU-minutes."]}}